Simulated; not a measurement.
{"formula": "SrLa3In2", "space_group": "Pmm2", "property": "magnetic moments under pressure", "method": {"name": "r²SCAN, from cells of slightly less and more volume with the shape and atoms relaxed, at 0 K", "program": "dft", "known_error": "In our tests of r²SCAN on three strongly magnetic metals, the net moment's fall with pressure was within 12% of the measured one in two of them, but three times too small in YFe₂, and in 29 crystals whose d ln m/d ln V was 1 or more, another meta-GGA found no magnetic order in half, and typically differed by a factor of two in the rest."}, "notes": ["The remaining notes are on the crystal's structure and ground state.", "The crystal's relaxation began in space group Pmc2_1 with 12 atoms in the primitive cell, and didn't keep that symmetry.", "r²SCAN can give a metal moments that are too large, or that the real one lacks, and can choose the wrong order."], "values": {"log_moment_slope_with_log_volume": 0.73, "hydrostatic_bulk_modulus_GPa": 38.0}, "structure": {"cell": {"a": 5.704, "b": 7.221, "c": 9.891}, "sites": [["Sr", "2g", 0, 0.2485, 0], ["La", "1a", 0, 0, 0.3382], ["La", "1b", 0, 0.5, 0.6655], ["La", "1c", 0.5, 0, 0.8219], ["La", "1d", 0.5, 0.5, 0.1621], ["La", "2h", 0.5, 0.2724, 0.494], ["In", "1a", 0, 0, 0.665], ["In", "1b", 0, 0.5, 0.3316], ["In", "1c", 0.5, 0, 0.1634], ["In", "1d", 0.5, 0.5, 0.829]], "relaxed_in": "r²SCAN", "starting_structure": "a calculated one from the Alexandria database"}, "ground_state": {"method": "r²SCAN", "program": "dft", "energy_above_hull_meV_per_atom": 4, "magnetic_order": "ferromagnetic"}, "notes_on_the_results": {"notes": ["With 2% less and more volume (steps of 0.02 in ln V), and the shape and atoms relaxed, in the same magnetic order, the pressure changes by +0.79 and −0.73 GPa, which is a bulk modulus of 38.0 GPa. Each 1% of volume changes a by 0.29%, b by 0.40% and c by 0.31%.", "The integral of the spin density's size, which is 0.22 μB per atom, changes by −1.51% when squeezed and by +1.40% when stretched, so d ln m/d ln V is 0.73. The net moment changes by −0.007 and +0.006 μB per formula unit."]}, "run_times": {"this_property": ["r²SCAN relaxation in a fixed cell, 9 runs (24 atoms, 120 k-points, spin-polarised): from 3.6 min (3 steps) to 23 min (6 steps) on 16 vCPUs, summing to 97 min."]}}